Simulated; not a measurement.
{"formula": "NiCu", "space_group": "C2/m", "property": "orbital make-up of the electronic states", "method": {"name": "r²SCAN, with Löwdin's projections of the states", "program": "our DFT code", "known_error": "In our tests on 61 crystals, our DFT code and VASP agreed within 0.05 eV on a centre and 1 point on a share nine times in ten, but another choice of orbitals often changes a share by 10 to 60% of itself, and typically moves a centre by 0.1 eV, or by 0.3 for an early metal's d and 0.7 for a metal's p."}, "notes": ["Our DFT code projects the states on free atoms' orbitals, made orthogonal by Löwdin's method, and our own script averages over energy, so counts and shares are approximate.", "A shell's centre is the mean energy of the middle 80% of its filled states, over all its element's atoms, and its marks are the means around their 10% and 90% points. Its count includes its share of the bonds, so a formally empty shell has one too.", "Energies are from the Fermi level, and states are counted down to −12 eV. A shell may have gaps between its marks, so its centre is a mean and needn't be a level. Weight in a distant band can pull a mark far out, and the centre too.", "Densities of states are of both spins, and are converged to about 5%, except beside narrow peaks and in dips. Those at the Fermi level are averaged over about 0.1 eV, so beside a steep edge they take in its tail.", "The rest of the states lies in shells that aren't named, such as most elements' outer s, or in no orbital, as between the atoms. Most metals' empty p shells aren't projected on, so their neighbours' counts and shares take in part of that weight."], "caution": "The crystal's structure or ground state is in some doubt; see the notes after the results.", "structure": {"cell": {"a": 9.123, "b": 2.48, "c": 4.327, "beta": 116.84}, "sites": [["Ni", "4i", 0.1282, 0, 0.463], ["Cu", "4i", 0.3766, 0, 0.0436]], "relaxed_in": "r²SCAN", "starting_structure": "a calculated one from the Alexandria database"}, "values": {"filled_shells": {"Ni 3d": {"electrons_per_atom": 8.9, "centre_eV": -1.7, "lower_mark_eV": -3.9, "upper_mark_eV": -0.4}, "Cu 3d": {"electrons_per_atom": 9.8, "centre_eV": -2.93, "lower_mark_eV": -4.4, "upper_mark_eV": -1.2}}, "states_at_the_fermi_level_per_eV_per_atom": 0.6, "mean_states_per_eV_per_atom_in_ranges_from_the_fermi_level": {"−1.5 to 0 eV": 1.94, "−0.3 to 0 eV": 1.23, "0 to 0.3 eV": 0.56, "0 to 1.5 eV": 0.42}, "shares_at_the_fermi_level_percent": {"Ni 3d": 71, "Cu 3d": 12, "the rest": 17}, "states_at_the_fermi_level_per_eV_per_atom_of_its_element": {"Ni 3d": 0.85, "Cu 3d": 0.15}}, "ground_state": {"method": "r²SCAN", "program": "our DFT code", "energy_above_hull_meV_per_atom": 65, "magnetic_order": "antiferromagnetic"}, "notes_on_the_results": {"notes": ["Within 1.5 eV of the Fermi level the density of states, per eV and atom and averaged over about 0.1 eV, is highest (2.60) at −0.85 eV. Within 1.5 eV of the Fermi level it is lowest (0.26) at +1.40 eV.", "The remaining notes are on the crystal's structure and ground state.", "Another structure of this formula, one from the Materials Project in space group R-3m, lies 26 meV per atom below the crystal.", "DFT often gives a metal weak moments that the real one lacks, so this one's may not be real."]}, "run_times": {"this_property": ["Our DFT code, r²SCAN single point with density of states (8 atoms, 15×15×15 k-mesh, 27×27×27 k-mesh for the density of states, spin-polarised): 4.7 min on 16 vCPUs (AMD EPYC)."]}}